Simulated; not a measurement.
{"formula": "CsPbI2Br", "space_group": "Pnma", "property": "the gap in a hybrid made for molecules, with unscreened exchange at long range", "method": {"name": "a long-range corrected hybrid, starting from the crystal as relaxed in r²SCAN+rVV10", "program": "dft", "settings": {"hybrid": "CAM-B3LYP"}, "run_in": "CAM-B3LYP", "as_run": ["The DFT code calculated the crystal as relaxed in r²SCAN+rVV10, with no atom moved, in CAM-B3LYP, which has 19% exact exchange at short range and 65% at long range, with parameters fitted to molecules."], "in_general": "CAM-B3LYP (Yanai et al., 2004) and LC-ωPBE (Vydrov and Scuseria, 2006) lack a crystal's screening. Spin–orbit coupling and zero-point motion are left out. Allowing for those, in our tests CAM-B3LYP's gaps were 1 to 3 eV too wide in semiconductors and main-group oxides, and LC-ωPBE's 4 to 5, reaching 5 and 7 with partly filled d shells. CAM-B3LYP was within about 1 eV in alkali halides and alkaline-earth fluorides. The DFT code gives the levels and the moments. Our own scripts find the band edges, taking levels between the k-mesh's points from a like hybrid of shorter range.", "caveats": ["Spin–orbit coupling, which is left out, may narrow this gap. In our tests on 186 insulators with lead, pooled over methods from PBE and r²SCAN to hybrids and G₀W₀, it took 0.3 eV off the gap in the median, and up to 1.4.", "The real perovskite has I and Br mixed. This is an ordered model of it."]}, "notes": ["The DFT code calculated the crystal as relaxed in r²SCAN+rVV10, with no atom moved, in CAM-B3LYP, which has 19% exact exchange at short range and 65% at long range, with parameters fitted to molecules."], "values": {"band_gap_by_CAM-B3LYP_in_eV": 4.74}, "structure": {"cell": {"a": 8.96, "b": 11.59, "c": 8.555}, "sites": [["Cs", "4c", 0.0803, 0.25, 0.5038], ["Pb", "4a", 0, 0, 0], ["I", "8d", 0.2025, 0.5485, 0.6979], ["Br", "4c", 0.4802, 0.25, 0.5877]], "relaxed_in": "r²SCAN+rVV10", "starting_structure": "a guess, made by putting Br on a third of the I sites of the black orthorhombic CsPbI3 from the Crystallography Open Database"}, "notes_on_the_results": {"notes": ["Band gap (CAM-B3LYP): 4.74 eV, direct, at Γ. Spin–orbit coupling, which is left out, may narrow this gap. In our tests on 186 insulators with lead, pooled over methods from PBE and r²SCAN to hybrids and G₀W₀, it took 0.3 eV off the gap in the median, and up to 1.4. r²SCAN+rVV10's own gap is 2.13 eV, and direct."]}, "run_times": {"this_calculation": ["CAM-B3LYP single point (20 atoms, 12 k-points): 3.4 min on 32 vCPUs (AMD EPYC).", "The DFT code, double-range-separated hybrid single point with band energies (20 atoms, 12 k-points, bands at 2 k-points): 2.3 min on 32 vCPUs (AMD EPYC).", "Together these used 3.0 vCPU-hours."]}}